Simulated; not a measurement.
{"formula": "Bi2MnTiO6", "space_group": "Pm", "property": "lattice thermal conductivity", "of": {"temperature_K": 300}, "method": {"name": "harmonic phonons by finite displacements in r²SCAN+U", "program": "Our DFT code for the forces and phonopy 4.13 for the interpolation, with our own scripts for the force constants and sums", "known_error": "In our tests of r²SCAN, 11 of 136 crystals with a measured structure had an imaginary mode, and in 7 crystals whose lowest mode was at 20i to 73i cm⁻¹, VASP's lay within 9 cm⁻¹ of it."}, "notes": ["Wavevectors q are in the reciprocal axes of the conventional cell.", "The vibrations are calculated without spin–orbit coupling, which can shift them with such heavy atoms.", "The remaining notes are on the crystal's structure and ground state.", "In our tests on oxides, the gap in r²SCAN with a U missed measured ones by 0.5 eV on average, and was about as often too wide as too narrow.", "With spin–orbit coupling a gap in r²SCAN+U is usually too narrow, so it needn't be nearer the real one than the gap without.", "r²SCAN+U can choose the wrong magnetic order, or give one to a crystal that really has none."], "caution": "Some of these results are doubtful; see the notes after them.", "values": {"conductivity_W_per_m_K": null}, "structure": {"cell": {"a": 4.911, "b": 5.429, "c": 5.43, "beta": 92.76}, "sites": [["Bi", "1a", 0, 0, 0], ["Bi", "1b", 0.0248, 0.5, 0.5374], ["Mn", "1a", 0.4445, 0, 0.5689], ["Ti", "1b", 0.4206, 0.5, 0.0874], ["O", "1a", 0.8473, 0, 0.6255], ["O", "1b", 0.7814, 0.5, 0.1084], ["O", "2c", 0.2894, 0.2669, 0.3243], ["O", "2c", 0.2864, 0.2593, 0.8407]], "relaxed_in": "r²SCAN+U (U = 1.7 eV on Mn and 1.4 eV on Ti)", "starting_structure": "a calculated one from the Alexandria database"}, "ground_state": {"method": "r²SCAN+U", "program": "our DFT code", "energy_above_hull_meV_per_atom": 37, "magnetic_order": "antiferromagnetic"}, "notes_on_the_results": {"notes": ["No conductivity was calculated, since the Boltzmann equation needs every phonon to be real.", "There are imaginary modes at 5 of the 8 wavevectors that were calculated. The lowest calculated mode is 83i cm⁻¹ at q = (1/2, 0, 0). It has 50% of its kinetic energy on Bi and 46% on O, and moves the atoms mostly along b. O moves furthest. So the crystal would distort at 0 K, unless zero-point motion prevents it. Heat can make such a structure stable, which harmonic phonons can't show."]}, "run_times": {"this_property": ["Our DFT code, r²SCAN+U single point, 151 runs (spin-polarised): from 22 s (20 atoms, 96 k-points) to 5.0 min (40 atoms, 48 k-points) on 16 vCPUs, summing to 5.4 h.", "Our DFT code, PBEsol+U single point (20 atoms, 36 k-points, spin-polarised): 35 s on 4 vCPUs (Intel Xeon).", "Our DFT code, PBEsol+U single point (20 atoms, 150 k-points, spin-polarised): 36 s on 16 vCPUs (Intel Xeon).", "Our DFT code, PBEsol+U relaxation (20 atoms, 36 k-points, spin-polarised, 7 steps): 38 s on 16 vCPUs (Intel Xeon).", "Our DFT code, PBEsol+U single point with band energies, 2 runs (20 atoms, 150 k-points, spin-polarised): 36 s (bands at 12 k-points) and 51 s (bands at 66 k-points) on 16 vCPUs (Intel Xeon).", "Our DFT code, PBEsol+U DFPT permittivity and Born charges with their ground state (20 atoms, 60 k-points, further k-points of its own for the field's response, spin-polarised): 2.9 min on 16 vCPUs (Intel Xeon).", "phonopy, phonon spectrum and thermal properties from given force constants (10 atoms): 3 s on 4 vCPUs (Intel Xeon).", "phonopy, phonon density of states from given force constants (10 atoms): 2 s on 4 vCPUs (Intel Xeon).", "Together these used 89 vCPU-hours."]}}